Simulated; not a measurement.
{"material": "amorphous Hf₅₆Ta₃₉Si₅ oxide", "family": "amorphous high-κ oxides", "design": {"base": "Hf", "second": "Si", "second_percent": 5, "third": "Ta", "third_percent": 39, "fourth": null, "fourth_percent": 0, "nitrogen": 0}, "nominal_atomic_percent": {"Hf": 17.53, "O": 68.7, "Si": 1.56, "Ta": 12.21}, "method": "One cell of this glass, which learned potentials quenched from the melt and DFT then relaxed. One cell's values scatter about the glass's. Springs kept the hot anions from pairing. So fast a quench leaves more disorder than a real glass has, and the composition may really crystallise or unmix. VASP then calculated the cells in r²SCAN+rVV10 at one k-point, without spin. A cell counts as relaxed if no force is over 0.15 eV/Å. A learned potential proposes how the ions follow a strain or a field, and directions in which it slides are pinned. That can leave one cell's modulus a fifth too high. The moduli are Voigt's averages, an upper bound. Neighbours are counted within 1.32 times the cation's usual distance to its three nearest anions, and their means are over the cations. The mean bond length averages each kind of bond's median. The formation energy is from the elements' crystals and molecules, whose runs had their own cutoff and k-meshes, with no correction. The electrons' responses are plain r²SCAN's. The spectrum is of independent electrons on a finer mesh, with the empty bands raised by HSE06's shift. Tauc's line is fitted where α is 30,000 to 200,000 per cm, and no gap is given where it ends well below the cells' lowest transitions. The index is at 633 nm, from ε∞ in a finite field, with that spectrum's dispersion.", "check_against_measurements": {"summary": "Against measurements on dense films and bulk glasses of oxides and oxynitrides, this method's mean error, and its root-mean-square error in a change, were: density 1% low and 5% (45 cases); Young's modulus 18% low and 21% (29 cases); index 1% high and 3% (34 cases); dielectric constant κ 3% low and 37% (76 cases); Tauc gap 13% low and 23% (31 cases, and 1 with no value). Over amorphous materials of all sorts, they were 1% high and 2% for 50 bond lengths, and 1% high and 13% for 53 coordination numbers. No formation energy or thermal conductivity was compared.", "properties": {"density": {"bar": "met", "least_change_taken_as_resolved": "12%"}, "Young's modulus": {"bar": "missed, with an error in a change of 21% (23% among films), against a bar of 11% and 64% for predicting no change", "least_change_taken_as_resolved": "26%"}, "refractive index": {"bar": "missed, with an error in a change of 4.1% among films, against a bar of 3.5% and 19% for predicting no change", "least_change_taken_as_resolved": "7%"}, "dielectric constant κ": {"bar": "missed, with an error in a change of 37% (45% among films), against a bar of 15% and 90% for predicting no change", "least_change_taken_as_resolved": "57%"}, "Tauc gap": {"bar": "missed, with an error in a change of 23%, against a bar of 9% and 39% for predicting no change", "least_change_taken_as_resolved": "26%"}, "mean bond length": {"bar": "missed, with an error in a change of 2.7% among films, against a bar of 2% and 22% for predicting no change", "least_change_taken_as_resolved": "4%"}, "mean coordination number": {"bar": "missed, with an error in a change of 13% (15% among films), against a bar of 10% and 69% for predicting no change", "least_change_taken_as_resolved": "17%"}}}, "atoms_in_the_cell": {"Hf": 17, "O": 68, "Si": 2, "Ta": 12}, "density_g_per_cm3": 8.582, "youngs_modulus_gpa": 133.033, "mean_coordination": 6.065, "mean_bond_length_angstrom": 2.049, "formation_energy_ev_per_atom": -3.389, "bulk_modulus_gpa": 120.203, "shear_modulus_gpa": 50.562, "failures": [], "structure_from_the_learned_potential": {"cubic_cell_side_angstrom": 10.777, "positions_angstrom": {"Hf": [[4.93, 10.501, 10.309], [8.832, 5.825, 0.744], [2.905, 4.466, 4.367], [8.217, 0.22, 0.029], [8.474, 7.418, 4.457], [3.682, 8.017, 5.029], [4.95, 3.569, 9.778], [8.716, 5.247, 8.251], [6.788, 4.687, 5.294], [2.771, 1.942, 1.078], [5.634, 9.642, 2.773], [5.426, 6.082, 2.305], [9.758, 4.36, 3.51], [0.311, 9.385, 5.825], [2.779, 9.615, 8.038], [2.888, 8.227, 0.209], [0.429, 7.279, 2.432]], "O": [[8.22, 4.176, 1.999], [5.925, 4.194, 0.832], [3.013, 2.431, 5.003], [10.499, 0.72, 6.365], [10.332, 8.311, 3.983], [9.104, 0.747, 4.31], [10.718, 5.061, 7.789], [9.516, 4.41, 10.072], [6.937, 5.918, 3.743], [9.449, 7.187, 8.324], [6.947, 6.862, 1.073], [8.938, 9.1, 5.83], [2.445, 0.65, 7.215], [0.954, 10.586, 4.09], [9.339, 10.631, 1.721], [2.169, 3.284, 2.569], [7.464, 1.971, 0.714], [5.134, 1.523, 6.096], [9.301, 5.703, 5.332], [0.04, 5.012, 1.65], [3.794, 1.239, 2.743], [6.835, 7.324, 5.869], [0.947, 5.47, 3.956], [4.456, 1.676, 10.762], [2.17, 8.145, 3.57], [10.647, 3.448, 5.252], [2.299, 9.099, 6.082], [3.949, 9.919, 4.08], [9.251, 6.445, 2.766], [1.055, 2.98, 0.155], [5.06, 7.79, 3.318], [7.736, 1.161, 6.446], [4.51, 8.3, 6.924], [1.342, 8.968, 1.492], [6.12, 2.673, 2.913], [7.65, 5.913, 9.824], [9.699, 1.392, 9.966], [4.501, 6.912, 0.696], [1.772, 7.927, 9.366], [8.182, 3.356, 4.805], [7.452, 9.079, 3.679], [6.249, 2.553, 8.603], [10.207, 7.291, 0.377], [2.819, 10.266, 10.04], [3.587, 5.224, 2.538], [6.438, 10.082, 0.97], [0.506, 9.452, 7.915], [6.525, 9.829, 6.598], [0.598, 7.294, 6.209], [9.192, 3.07, 7.789], [6.652, 7.867, 8.484], [9.298, 9.521, 9.928], [3.711, 6.104, 5.096], [1.394, 0.658, 1.797], [7.124, 4.886, 7.176], [4.591, 0.012, 8.265], [5.01, 3.854, 4.75], [5.076, 5.52, 9.262], [0.991, 2.623, 8.082], [10.235, 2.551, 2.7], [6.813, 0.078, 9.313], [3.242, 3.932, 0.147], [1.971, 6.582, 1.098], [3.727, 3.096, 8.202], [6.206, 0.399, 4.058], [4.615, 8.528, 9.759], [3.902, 9.684, 1.482], [2.064, 4.438, 6.276]], "Si": [[6.957, 3.173, 1.617], [6.152, 8.252, 7.01]], "Ta": [[2.403, 9.959, 2.878], [9.461, 2.204, 6.133], [7.762, 10.411, 5.111], [10.445, 0.758, 2.829], [4.876, 1.925, 4.22], [10.562, 2.905, 9.505], [0.429, 5.501, 6.074], [5.925, 6.949, 10.038], [1.963, 4.71, 1.307], [2.529, 2.471, 6.988], [6.132, 0.966, 7.653], [10.505, 8.295, 9.302]]}}, "structure_relaxed_by_dft": {"cubic_cell_side_angstrom": 10.71, "positions_angstrom": {"Hf": [[4.978, 10.449, 10.251], [8.779, 5.799, 0.752], [2.867, 4.381, 4.292], [8.203, 0.27, 0.008], [8.438, 7.351, 4.516], [3.712, 7.964, 4.984], [4.971, 3.565, 9.707], [8.629, 5.242, 8.165], [6.661, 4.558, 5.275], [2.718, 1.667, 0.6], [5.658, 9.553, 2.732], [5.413, 5.986, 2.328], [9.701, 4.343, 3.489], [0.343, 9.346, 5.8], [2.805, 9.494, 8.017], [2.857, 8.079, 0.361], [0.462, 7.194, 2.495]], "O": [[8.116, 4.2, 2.038], [5.893, 4.232, 0.831], [2.922, 2.313, 4.898], [10.448, 0.688, 6.335], [10.305, 8.257, 4.025], [9.056, 0.771, 4.309], [10.698, 4.965, 7.845], [9.408, 4.4, 10.007], [6.879, 5.854, 3.808], [9.373, 7.149, 8.238], [6.906, 6.85, 1.098], [8.9, 9.044, 5.841], [2.43, 0.585, 7.18], [0.964, 10.552, 4.08], [9.264, 10.551, 1.718], [1.978, 3.284, 2.641], [7.466, 2.01, 0.693], [5.031, 1.506, 6.03], [9.263, 5.666, 5.427], [10.706, 4.972, 1.64], [3.682, 1.155, 2.558], [6.799, 7.333, 5.892], [0.919, 5.51, 3.971], [4.686, 1.694, 0.009], [2.217, 8.149, 3.578], [10.621, 3.422, 5.201], [2.334, 9.04, 6.091], [3.989, 9.95, 4.085], [9.198, 6.413, 2.804], [1.022, 2.962, 0.078], [5.048, 7.741, 3.304], [7.681, 1.177, 6.404], [4.474, 8.226, 6.931], [1.342, 8.916, 1.528], [6.014, 2.622, 2.856], [7.549, 5.873, 9.754], [9.65, 1.4, 9.802], [4.497, 6.879, 0.73], [1.785, 8.046, 9.395], [8.138, 3.328, 4.776], [7.443, 8.99, 3.667], [6.284, 2.605, 8.51], [10.156, 7.251, 0.364], [2.777, 0.024, 10.118], [3.596, 5.092, 2.462], [6.469, 9.992, 0.935], [0.503, 9.396, 7.877], [6.457, 9.816, 6.561], [0.664, 7.233, 6.252], [9.088, 3.088, 7.694], [6.592, 7.972, 8.53], [9.214, 9.466, 9.847], [3.733, 6.05, 4.976], [1.344, 0.676, 1.773], [7.0, 4.895, 7.135], [4.564, 0.003, 8.232], [4.896, 3.739, 4.687], [4.985, 5.543, 9.194], [1.001, 2.573, 7.947], [10.071, 2.551, 2.628], [6.797, 0.131, 9.237], [3.234, 3.743, 0.103], [1.953, 6.453, 1.143], [3.734, 2.999, 8.172], [6.208, 0.389, 3.994], [4.373, 8.54, 9.676], [3.917, 9.554, 1.46], [2.108, 4.378, 6.23]], "Si": [[6.897, 3.171, 1.609], [6.11, 8.253, 7.022]], "Ta": [[2.42, 10.001, 2.858], [9.42, 2.182, 6.057], [7.725, 10.337, 5.092], [10.377, 0.779, 2.801], [4.75, 1.792, 4.097], [10.467, 2.943, 9.32], [0.469, 5.446, 6.104], [5.875, 6.93, 9.994], [1.922, 4.519, 1.282], [2.571, 2.384, 6.902], [6.072, 1.004, 7.586], [10.427, 8.251, 9.255]]}}, "run_times": ["melt and quench on the learned potential PET-MAD-S 1.6 (with VASP's single points, to correct its pressure), 6 runs (99 atoms): 5,864 to 8,347 s each on 4 vCPUs (AMD EPYC).", "r²SCAN+rVV10 relaxation in VASP, 6 runs (99 atoms): 377 to 1,571 s each on 16 vCPUs (AMD EPYC, Intel Xeon).", "r²SCAN response to a field in VASP, 4 runs (99 atoms): 1,321 to 2,282 s each on 16 vCPUs (AMD EPYC, Intel Xeon).", "r²SCAN+rVV10 force constants in VASP, 4 runs (99 atoms): 435 to 978 s each on 16 vCPUs (AMD EPYC, Intel Xeon).", "r²SCAN+rVV10 elastic constants in VASP, 6 runs (99 atoms): 619 to 1,515 s each on 16 vCPUs (AMD EPYC, Intel Xeon).", "HSE06 levels in VASP, 4 runs (99 atoms): 188 to 252 s each on 16 vCPUs (AMD EPYC, Intel Xeon).", "r²SCAN optical spectrum in VASP, 4 runs (99 atoms): 729 to 1,158 s each on 16 vCPUs (AMD EPYC)."]}